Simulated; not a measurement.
{"formula": "LaSbS2Br2", "space_group": "P2_1/c", "property": "relaxed structure and ground state", "method": {"name": "vdW-DF3-opt2", "program": "VASP 6.6.1", "in_general": "The crystal is relaxed with density functional theory in VASP, a plane-wave PAW code, using vdW-DF3-opt2, a nonlocal van der Waals functional, with spin. DFT starts from a learned potential's guess (PET-MAD or PET-OMat) where that lies near the starting structure, and from the starting structure too where the guess goes far. A few collinear magnetic orders are tried wherever a moment survives, and the relaxation keeps the starting symmetry unless such an order lowers it. All this is at 0 K, for perfectly ordered crystals, without zero-point energy, spin–orbit coupling or a Hubbard U. VASP gives the energies, forces and stresses, and our own optimiser moves the atoms and the cell, with the stress corrected for the finite cutoff."}, "values": {"volume_Å3_per_atom": 27.67, "density_g_per_cm3": 4.85, "formation_energy_eV_per_atom": -1.383, "band_gap_eV": 2.03, "least_direct_gap_eV": 2.07, "magnetic_order": "none"}, "structure": {"cell": {"a": 8.769, "b": 9.181, "c": 17.044, "beta": 104.52}, "sites": [["La", "4e", 0.1114, 0.1276, 0.2344], ["La", "4e", 0.3775, 0.619, 0.2569], ["Sb", "4e", 0.2284, 0.6538, 0.9472], ["Sb", "4e", 0.235, 0.0492, 0.9609], ["S", "4e", 0.0271, 0.6507, 0.4498], ["S", "4e", 0.161, 0.6729, 0.7999], ["S", "4e", 0.1646, 0.0749, 0.8127], ["S", "4e", 0.4281, 0.6484, 0.4474], ["Br", "4e", 0.0515, 0.6112, 0.1244], ["Br", "4e", 0.337, 0.572, 0.6557], ["Br", "4e", 0.3416, 0.1834, 0.6637], ["Br", "4e", 0.4223, 0.1161, 0.3702]], "relaxed_in": "vdW-DF3-opt2", "starting_structure": "a measured one from the Crystallography Open Database", "before_relaxation": {"space_group": "P2_1/c", "cell": {"a": 8.785, "b": 9.236, "c": 17.372, "beta": 104.09}, "sites": [["La", "4e", 0.1139, 0.1351, 0.2366], ["La", "4e", 0.3776, 0.6301, 0.2555], ["Sb", "4e", 0.2269, 0.6602, 0.946], ["Sb", "4e", 0.2304, 0.0446, 0.9536], ["S", "4e", 0.027, 0.6493, 0.4481], ["S", "4e", 0.1606, 0.666, 0.804], ["S", "4e", 0.1632, 0.0655, 0.8117], ["S", "4e", 0.4266, 0.6484, 0.448], ["Br", "4e", 0.0549, 0.6247, 0.1274], ["Br", "4e", 0.3385, 0.5607, 0.6593], ["Br", "4e", 0.3421, 0.1756, 0.6652], ["Br", "4e", 0.4224, 0.1276, 0.3679]]}}, "measured": ["Measured at an unlisted temperature: a = 8.785 Å, b = 9.236 Å, c = 17.372 Å and β = 104.09° (Gout et al., Journal of Solid State Chemistry 158, 218, 2001; COD 1526152). The relaxed volume is 2.8% smaller. In the measured cell, the relaxed fractional coordinates put every atom within 0.14 Å of its measured place."], "notes_on_the_results": {"notes": ["Relaxed LaSbS₂Br₂: space group P2_1/c, 48 atoms in the primitive cell, 27.67 Å³ per atom, 4.85 g/cm³", "Neighbours: La1 has 5 S at 2.95 to 3.08 Å and 4 Br (2 at 3.10, 1 at 3.12 and 1 at 3.23 Å). La2 has 3 S (2 at 2.91 and 1 at 3.18 Å) and 6 Br at 3.09 to 3.29 Å [LaS₃Br₆ tricapped trigonal prism]. Sb1 has 3 S (1 at 2.44, 1 at 2.52 and 1 at 2.53 Å) and 2 Br at 3.45 Å [SbS₃ trigonal pyramid; 2 more Br at 3.75 to 3.80 Å]. Sb2 has 5 S (3 at 2.46 to 2.56 and 2 at 3.11 to 3.20 Å) and 1 Br at 3.40 Å [SbS₃ trigonal pyramid; 2 more Br at 3.98 to 4.04 Å]. S1 has 3 Sb (1 at 2.53, 1 at 2.56 and 1 at 3.20 Å, the nearest two 91° apart) and 1 La at 3.08 Å. S2 and S3 have 1 Sb at 2.44 to 2.46 Å and 3 La at 2.91 to 3.03 Å. S4 has 3 Sb (1 at 2.52, 1 at 2.53 and 1 at 3.11 Å, the nearest two 92° apart) and 1 La at 3.18 Å. Br1 and Br4 have 2 La at 3.10 to 3.17 Å and 1 Sb at 3.45 Å. Br2 has 3 La (1 at 3.11, 1 at 3.23 and 1 at 3.29 Å) and 1 Sb at 3.40 Å. Br3 has 3 La (1 at 3.09, 1 at 3.12 and 1 at 3.17 Å). The shortest Sb–Sb distance is 3.64 Å.", "Formation energy: −1.383 eV per atom, from double hcp La (space group P6_3/mmc), rhombohedral Sb (space group R-3m), orthorhombic S₈ (space group Fddd) and solid Br₂ (space group Cmce).", "Magnetism: no moments survive from a start with parallel spins.", "Band gap (vdW-DF3-opt2): 2.03 eV, indirect, from a point near k = (0.5, 0.25, 0) to a point near k = (0.27, 0, −0.56). At their nearest, the two edges' k-points lie 0.27 Å⁻¹ apart. The least direct gap is 2.07 eV, at a point near k = (0.36, 0.04, −0.56). Here k is in the reciprocal axes of the conventional cell."]}, "run_times": {"this_calculation": ["The learned potential PET-MAD, first guess at the structure, which DFT may not use (48 atoms): 16 s on 4 vCPUs (AMD EPYC).", "VASP, vdW-DF3-opt2 single point (48 atoms, 4 k-points, spin-polarised, light settings): 9.7 min on 32 vCPUs (Intel Xeon).", "The learned potential PET-OMat, finite-difference Hessian to precondition DFT's relaxation, 2 runs (48 atoms): 11 to 18 s each on 4 vCPUs.", "VASP, vdW-DF3-opt2 relaxation, 2 runs (48 atoms): 67 min (24 k-points, 3 steps) and 2.8 h (4 k-points, 9 steps) on 32 vCPUs (AMD EPYC).", "VASP, vdW-DF3-opt2 single point with band energies (48 atoms, 12 k-points, bands at 74 k-points): 2.4 h on 32 vCPUs (AMD EPYC).", "Together these used 206 vCPU-hours."]}}